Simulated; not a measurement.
{"formula": "CsYTe3O8", "space_group": "R-3", "property": "the gap and the moments in a hybrid functional", "method": {"name": "a hybrid functional, starting from the crystal as relaxed in r²SCAN", "program": "dft", "settings": {"hybrid": "r2SCANh"}, "run_in": "r²SCANh", "as_run": ["The DFT code calculated the crystal as relaxed in r²SCAN, with no atom moved, in r²SCANh, which has 10% exact exchange at every range, with the rest of exchange and correlation from r²SCAN."], "in_general": "Bands and any moments are made self-consistent in the hybrid from the ground state's magnetic order, with atoms held and without spin–orbit coupling. The less a crystal screens, the more exact exchange it needs. In our tests against 125 nonmagnetic solids' measured gaps, HSE06 was mostly nearer where PBE0 gave under 5 eV, which averaged 0.5 too wide. PBE0 was nearer above. Beyond 6.5 eV both fell short. The DFT code gives the levels and the moments, and our own scripts find the band edges among them."}, "notes": ["The DFT code calculated the crystal as relaxed in r²SCAN, with no atom moved, in r²SCANh, which has 10% exact exchange at every range, with the rest of exchange and correlation from r²SCAN."], "structure": {"cell": {"a": 7.341, "c": 29.149}, "sites": [["Cs", "6c", 0, 0, 0.1422], ["Y", "3a", 0, 0, 0], ["Y", "3b", 0, 0, 0.5], ["Te", "18f", 0.0011, 0.4972, 0.9402], ["O", "6c", 0, 0, 0.261], ["O", "6c", 0, 0, 0.383], ["O", "18f", 0.0062, 0.2486, 0.9515], ["O", "18f", 0.0413, 0.5244, 0.1227]], "relaxed_in": "r²SCAN", "starting_structure": "a measured one from the Crystallography Open Database"}, "values": {"band_gap_by_r²SCANh_in_eV": 4.56}, "notes_on_the_results": {"notes": ["Band gap (r²SCANh): 4.56 eV, indirect, from a point near k = (0, 0.39, 0.55) to a point near k = (0.65, −0.29, 0.49). The least direct gap is 4.62 eV, at a point near k = (0.48, −0.19, 0.17). r²SCAN's own gap is 3.85 eV, and its least direct gap is 3.90 eV. Here k is in the reciprocal axes of the conventional cell."]}, "run_times": {"this_calculation": ["r²SCANh single point with band energies (26 atoms, 16 k-points, bands at 5 k-points): 63 s on 16 vCPUs (Intel Xeon)."]}}